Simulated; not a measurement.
{"formula": "Hg2Mo5O16", "space_group": "P2/c", "property": "refractive index and optical absorption", "method": {"name": "r²SCAN by independent particles, moved to HSE06's gap, without excitons, local fields, phonons or spin–orbit coupling", "program": "dft", "known_error": "In our tests on 54 crystals with direct gaps over 1.2 eV, it missed the refractive index measured below the gap by 3% on average, while Abbe numbers were about a quarter too high, and absorption near the edge was often only half the measured."}, "notes": ["If p, d or f levels of Hg form a band edge, spin–orbit coupling mixes them, which can brighten a weak or forbidden transition, though not one that parity forbids, and can shrink the spread between polarisations.", "The onsets share the error of HSE06's gap. In our tests on 25 oxides of early transition metals to which it gave 2 to 4 eV, HSE06 missed the measured gap, mostly an edge of absorption, by 0.4 eV on average, and was usually too wide.", "Coordinates of k are in the reciprocal axes of the conventional cell.", "The remaining notes are on the crystal's structure and ground state.", "The gap in r²SCAN is typically 20 to 30% too narrow, by our tests."], "structure": {"cell": {"a": 9.245, "b": 5.502, "c": 14.266, "beta": 109.88}, "sites": [["Hg", "4g", 0.4089, 0.2246, 0.2998], ["Mo", "2e", 0, 0.1325, 0.25], ["Mo", "4g", 0.1325, 0.3228, 0.5888], ["Mo", "4g", 0.2329, 0.2239, 0.9298], ["O", "4g", 0.0139, 0.176, 0.6557], ["O", "4g", 0.062, 0.3252, 0.1767], ["O", "4g", 0.1217, 0.3992, 1.0017], ["O", "4g", 0.1557, 0.0945, 0.513], ["O", "4g", 0.2105, 0.0403, 0.3344], ["O", "4g", 0.2756, 0.4588, 0.8655], ["O", "4g", 0.3096, 0.3516, 0.6762], ["O", "4g", 0.4052, 0.1698, 0.0209]], "relaxed_in": "r²SCAN", "starting_structure": "a calculated one from the Materials Project"}, "values": {"refractive_index_at_long_wavelengths": 2.26, "electronic_permittivity": 5.12, "refractive_index_at_589_nm": 2.38, "refractive_index_at_589_nm_by_polarisation": {"along b": 2.25, "at 49° from c": 2.36, "at 29° from a": 2.51}, "birefringence_at_long_wavelengths": 0.188, "birefringence_at_589_nm": 0.253, "abbe_number": 14, "onset_of_direct_absorption_at_1_per_μm_eV": 3.35, "onset_above_band_gap_eV": 0.12, "onset_of_direct_absorption_at_10_per_μm_eV": 3.42, "direct_absorption_at_589_nm_per_μm": 0, "efficiency_of_an_ideal_solar_cell_0.5_μm_thick_by_direct_absorption_percent": 1.9}, "ground_state": {"method": "r²SCAN", "program": "dft", "energy_above_hull_meV_per_atom": 19, "magnetic_order": "none"}, "notes_on_the_results": {"notes": ["Every transition is moved up by 0.69 eV, which makes the least direct gap 3.35 eV, as in HSE06. The band gap in HSE06 is 3.23 eV, and without phonons nothing is absorbed between the two.", "The transition across r²SCAN's least direct gap, at a point near k = (0, 0.18, 0), is weak: its Kane energy 2|p|²/m is 0.51 eV, as a mean over polarisations. The first transition at that point whose mean Kane energy is 1 eV or more lies 1.55 eV higher. But absorption is strong just above that gap, so the transition across the least direct gap doesn't describe the edge.", "Some polarisation reaches 1 per μm at 3.35 eV, and at 3.48 eV all of them do, a spread of 0.13 eV. The first polarisation lies at 21° from a and the last at 46° from c, 84° apart.", "Up to 10 eV, the mean ε₂, smoothed by 0.1 eV, has peaks of 2.1 at 3.5 eV, 8.3 at 5.5 eV and 4.7 at 8.7 eV."]}, "run_times": {"this_property": ["HSE06 single point with band energies (46 atoms, 12 k-points, bands at 8 k-points): 55 s on 32 vCPUs (AMD EPYC).", "r²SCAN single point with independent-particle optics (46 atoms, 30 k-points, 399 bands, k·p interpolation between the k-points): 1.7 min on 16 vCPUs (AMD EPYC).", "r²SCAN single point with independent-particle optics (46 atoms, 30 k-points, 1 k-point for the optics, 123 empty bands): 49 s on 16 vCPUs (AMD EPYC).", "Together these used 70 vCPU-minutes."]}}